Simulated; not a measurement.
{"formula": "AgGaSnSe4", "space_group": "I-4", "property": "electric field gradients and quadrupole couplings", "method": {"name": "r²SCAN+rVV10", "program": "dft", "known_error": "In our tests on 74 crystals, 83 quadrupole couplings of various elements lay typically 10% from the measured ones, and within 25% four times in five, though small ones can be far off."}, "notes": ["The gradients are for atoms at rest. Vzz is the tensor's principal value of largest size. A coupling is the size of eQVzz/h, for the isotope's tabulated quadrupole moment Q (Stone, IAEA, INDC(NDS)-0833, 2021).", "Spin–orbit coupling is left out, which can move the gradients at and beside Sn. In our tests it moved some heavy elements' by next to nothing, and Bi's in Bi₂Se₃ by over half.", "The remaining notes are on the crystal's structure and ground state.", "r²SCAN+rVV10 puts Cu's and Ag's filled d levels too high, so such a compound's gap is typically 0.6 to 1.1 eV too narrow, and can close."], "caution": "Some of these results are doubtful; see the notes after them.", "values": {"sites": {"Ag": {"Vzz_1e21_V_per_m2": 1.76, "asymmetry": 0.0}, "Ga": {"Vzz_1e21_V_per_m2": 2.24, "asymmetry": 0.0, "Vzz_axis": "along c", "isotope": "69Ga", "quadrupole_coupling_size_MHz": 9.26, "highest_NQR_line_MHz": 4.63}, "Sn": {"Vzz_1e21_V_per_m2": -2.11, "asymmetry": 0.0}, "Se": {"Vzz_1e21_V_per_m2": -25.5, "asymmetry": 0.88}}}, "structure": {"cell": {"a": 5.878, "c": 10.817}, "sites": [["Ag", "2a", 0, 0, 0], ["Ga", "2c", 0, 0.5, 0.25], ["Sn", "2b", 0, 0, 0.5], ["Se", "8g", 0.2379, 0.2498, 0.6432]], "relaxed_in": "r²SCAN+rVV10", "starting_structure": "a calculated one from the Materials Project"}, "ground_state": {"method": "r²SCAN+rVV10", "program": "dft", "energy_above_hull_meV_per_atom": 11, "magnetic_order": "none"}, "notes_on_the_results": {"notes": ["By Löwdin's projections, Ga's p orbital along the axis of Vzz holds 0.58 electrons, and the two across it 0.59 each on average. These counts move charge from anions to cations, so they compare only between sites with like neighbours, and to about 0.03 electron. In our tests an imbalance of under 0.2 electron followed the gradient poorly.", "Where the asymmetry is near 1, Vzz's sign and axis say little."]}, "run_times": {"this_property": ["r²SCAN+rVV10 single point with electric field gradients (7 atoms, 200 k-points): 26 s on 4 vCPUs (AMD EPYC).", "r²SCAN+rVV10 single point (7 atoms, 200 k-points): 33 s on 4 vCPUs (AMD EPYC).", "Together these used 3.9 vCPU-minutes."]}}